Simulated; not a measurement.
{"formula": "AlAs", "space_group": "F-43m", "property": "a dopant's or impurity's charge states, levels and formation energy", "of": {"defect": "Te on As's site"}, "series": ["Guests on As's site in AlAs (F-43m)", "Te on As's site in different crystals"], "results": {"r²SCAN": {"method": {"name": "r²SCAN supercell at one k-point, searched from several starting structures in PBEsol, corrected for its size, and set against HSE06's band edges, with the energies of the states that are stable or nearly so from a larger supercell of 128 atoms", "program": "VASP 6.6.1 for the supercells and the alignment of the band edges, and our DFT code for the host's permittivities, gap in HSE06 and competing phases, with our own scripts for the search, the relaxations and the size correction", "known_error": "As it's run here, 16 levels of single donors were 0.12 eV from measured ones on average, or 39% of their mean depth. It gave no value for 4 more, which may be the harder ones. The tests of the method as it's run here weren't blind: the calculation, and our rules for which values count, were refined after results on those cases had been seen, though nothing was fitted to them. With earlier builds and no larger supercell, a blind test missed our pass mark on 20 donors, whose depths were 0.15 eV from measured ones on average (75% of the mean depth). Formation energies were checked only for 8 interstitial 3d metals in Si, and were 0.43 eV (16%) from measured ones on average, and mostly too low.", "formation_energies": "They are VASP's, all lowered by 0.01 eV, which is our DFT code's difference from it on single points at a charge of +1, each with its own elements. That is because VASP's PAW files here are lighter."}, "values": {"host_band_gap_in_HSE06_eV": 2.09, "stable_charges": [1, 0], "transition_levels": [{"charges": "+1/0", "rests_on": "a hydrogen-like model with r²SCAN's band mass", "above_valence_band_eV": 2.05, "below_conduction_band_eV": 0.04, "kind": "shallow donor"}], "formation_energy_with_fermi_level_at_valence_band_top_eV": {"+1": -0.91, "0": 1.14, "-1": 3.71}, "formation_energy_with_fermi_level_in_mid_gap_eV": 0.14, "growth_for_these_energies": {"favours_the_defect": "most", "chemical_potentials_from_elements_at_0_K_eV": {"Te": -0.95, "As": -1.25}, "in_equilibrium_with": ["solid AlTe (structure by analogy)"]}}, "bader_charges": {"method": "Bader's partition of r²SCAN's density in our DFT code, on VASP's structures and spins, in units of e. They are usually much smaller than formal charges.", "by_the_cell's_charge": {"+1": {"guest": -1.49, "atom_that_it_replaces": -2.11, "nearest_neighbours": [{"element": "Al", "count": 4, "mean_charge": 2.1, "in_the_perfect_crystal": 2.11}]}}}, "second_code": {"method": "Our DFT code repeated the stable states in r²SCAN as single points on VASP's structures and spins, with its own PAW files and its own energies of the elements. It then searched each for a lower electronic state, with the spin free and the atoms held. The structures, the band edges, any change in a larger supercell and any hydrogen-like estimate are taken from the first calculation, so those aren't checked.", "formation_energy_from_the_elements_in_mid_gap": {"VASP_eV": 0.45, "dft_eV": 0.44, "difference_as_percent": -2.0}, "search_by_charge": {"+1": "It found no state more than 0.05 eV lower."}}}, "HSE06": {"method": {"name": "HSE06 supercell at one k-point, with the atoms relaxed from where r²SCAN left them after a search in PBEsol, and corrected for its size, with r²SCAN's changes of energy in a larger supercell of 128 atoms", "program": "Our DFT code, after the semilocal runs in VASP 6.6.1, with our own scripts for the search, the relaxations and the size correction", "known_error": "As it's run here, 19 levels of single donors were 0.10 eV from measured ones on average, or 32% of their mean depth. It gave no value for 1 more, which may be the harder ones. The tests of the method as it's run here weren't blind: the calculation, and our rules for which values count, were refined after results on those cases had been seen, though nothing was fitted to them. With an earlier build of VASP, no larger supercell and the atoms held, a blind test missed our pass mark on 20 donors, whose depths were 0.13 eV from measured ones on average (59% of the mean depth)."}, "values": {"host_band_gap_eV": 2.09, "stable_charges": [1, 0], "transition_levels": [{"charges": "+1/0", "rests_on": "a hydrogen-like model with r²SCAN's band mass", "above_valence_band_eV": 2.05, "below_conduction_band_eV": 0.04, "kind": "shallow donor"}]}}, "DD-RSH-CAM": {"method": {"name": "DD-RSH-CAM supercell at one k-point, with the atoms relaxed from where r²SCAN left them after a search in PBEsol, and corrected for its size, with r²SCAN's changes of energy in a larger supercell of 128 atoms", "program": "Our DFT code, after the semilocal runs in VASP 6.6.1, with our own scripts for the search, the relaxations and the size correction", "known_error": "As it's run here, 20 levels of single donors were 0.15 eV from measured ones on average, or 50% of their mean depth, and mostly too deep. The tests of the method as it's run here weren't blind: the calculation, and our rules for which values count, were refined after results on those cases had been seen, though nothing was fitted to them. With an earlier build of VASP, no larger supercell and the atoms held, a blind test missed our pass mark on 17 donors, whose depths were 0.19 eV from measured ones on average (79% of the mean depth)."}, "values": {"host_band_gap_eV": 2.23, "stable_charges": [1, 0], "transition_levels": [{"charges": "+1/0", "rests_on": "a hydrogen-like model with r²SCAN's band mass", "above_valence_band_eV": 2.19, "below_conduction_band_eV": 0.04, "kind": "shallow donor"}]}}}, "agreement": "The functionals r²SCAN, HSE06 and DD-RSH-CAM agree that this defect can turn positive (a donor level), and that it is stable at a charge of +1 and 0. A level counts here however deep it is, and needn't dope the crystal. The one level that can be compared is (+1/0): r²SCAN, HSE06 and DD-RSH-CAM make it shallow by the same hydrogen-like model, and differ by under 1% of the gap. These results aren't independent: the hybrids start from r²SCAN's structures and spins, or from each other's, and try no other charge, and r²SCAN takes HSE06's band edges.", "formation_energy_from_the_elements_in_mid_gap": {"about": "The guest comes from its element at 0 K, and any atom that it replaces returns to its own, so no compound limits their chemical potentials. The Fermi level is in the middle of HSE06's gap, and each method has its own lowest charge there. The elements have r²SCAN's structures and magnetic orders in each method, but for weak moments and moves worth under 0.05 eV, and any change that r²SCAN found in a larger supercell is added in each. Unless it's noted otherwise, the r²SCAN and rev-vdW-DF2 values are VASP's, shifted by our DFT code's difference from it on single points in r²SCAN. The HSE06 value comes from the same code and supercells as its levels, with no dispersion forces. The rev-vdW-DF2 value comes from single points in VASP on r²SCAN's structures and spins, at each charge within 0.5 eV of the lowest in r²SCAN. HSE06's and rev-vdW-DF2's formation energies haven't been checked against measurements.", "r²SCAN": {"program": "VASP, shifted towards our DFT code", "charge": 1, "energy_eV": 0.44}, "HSE06": {"program": "our DFT code", "charge": 1, "energy_eV": 0.38, "by_charge_with_fermi_level_at_valence_band_top_eV": {"+1": -0.67}}, "rev-vdW-DF2": {"program": "VASP, shifted towards our DFT code", "charge": 1, "energy_eV": 0.52}, "agreement": {"on_the_sign": "they agree", "spread_eV": 0.14, "spread_as_percent_of_the_mean_size": 31}}, "explaining_quantities": {"about": "These are for the first supercell, and the charges that came out stable, except those whose energy is only an estimate. Each functional relaxes from the last one's structure, and stops once it's predicted to gain under 8 meV more (16 in r²SCAN, after its first step), so distances may be a few hundredths of an Å off its own minimum, or still the last one's. One k-point can split bonds that should be equal, by as much as 6% for a soft centre in a narrow gap, and so a splitting of that size doesn't show a real distortion. A guest's move off its site may be false too. Orbitals are Kohn–Sham ones at the supercell's one k-point, which misses the band edges, and count from that functional's own valence-band top with no correction for the cell's charge, so they aren't transition levels. The nearest atoms needn't all be bonded.", "host_band_edges_on_r²SCAN's_structure_with_the_mean_potentials_aligned": {"r²SCAN": {"valence_band_top_eV": 0.0, "conduction_band_bottom_eV": 1.81}, "HSE06": {"valence_band_top_eV": -0.24, "conduction_band_bottom_eV": 1.85}}, "host_static_permittivity_in_r²SCAN_principal_values": [10.2, 10.2, 10.2], "r²SCAN": {"moments_and_shares": "within VASP's atomic spheres", "nearest_atoms_of_the_replaced_atom_Å": {"Al": [2.46, 2.46, 2.46, 2.46]}, "by_charge": {"+1": {"no_atom_moved_in_this_functional": true, "nearest_atoms_Å": {"Al": [2.67, 2.67, 2.68, 2.68]}, "guest_off_its_site_Å": 0.02, "largest_move_of_a_host_atom_Å": 0.23, "the_cell's_moment_μB": 0, "highest_filled_orbital": {"eV": -0.15, "percent_on_the_guest": 2}, "lowest_empty_orbital": {"eV": 2.25, "percent_on_the_guest": 4}}}}, "HSE06": {"moments_and_shares": "Hirshfeld's and Voronoi's, in our DFT code", "nearest_atoms_of_the_replaced_atom_Å": {"Al": [2.46, 2.46, 2.46, 2.46]}, "by_charge": {"+1": {"nearest_atoms_Å": {"Al": [2.67, 2.67, 2.67, 2.67]}, "guest_off_its_site_Å": 0.01, "largest_move_of_a_host_atom_Å": 0.21, "the_cell's_moment_μB": 0, "highest_filled_orbital": {"eV": -0.21, "percent_on_the_guest": 2}, "lowest_empty_orbital": {"eV": 2.55, "percent_on_the_guest": 2}}}}, "DD-RSH-CAM": {"moments_and_shares": "Hirshfeld's and Voronoi's, in our DFT code", "nearest_atoms_of_the_replaced_atom_Å": {"Al": [2.46, 2.46, 2.46, 2.46]}, "by_charge": {"+1": {"nearest_atoms_Å": {"Al": [2.66, 2.66, 2.66, 2.67]}, "guest_off_its_site_Å": 0.01, "largest_move_of_a_host_atom_Å": 0.21, "the_cell's_moment_μB": 0, "highest_filled_orbital": {"eV": -0.21, "percent_on_the_guest": 2}, "lowest_empty_orbital": {"eV": 2.69, "percent_on_the_guest": 2}}}}}, "structure": {"host": {"relaxed_in": "r²SCAN", "relaxed_by": "our DFT code", "cell": {"a": 5.679}, "sites": [["Al", "4a", 0, 0, 0], ["As", "4c", 0.25, 0.25, 0.25]], "starting_structure": "a measured one from the Crystallography Open Database"}, "defect_in_r²SCAN": {"supercell_vectors_Å": [[-8.518, 0.0, 8.518], [0.0, 8.518, 8.518], [-8.518, 8.518, 0.0]], "the_16_nearest_atoms_from_the_guest_by_charge_Å": {"+1": [["Al", -1.55, -1.53, -1.55], ["Al", 1.55, -1.53, 1.55], ["Al", 1.54, 1.56, -1.54], ["Al", -1.54, 1.56, 1.54], ["As", 0.02, -2.84, -2.85], ["As", -2.85, -2.85, 0.02], ["As", 2.86, 0.0, -2.85], ["As", 2.87, -2.85, -0.01], ["As", -2.85, 0.0, 2.86], ["As", -0.01, -2.85, 2.87], ["As", -2.86, 0.04, -2.86], ["As", 2.86, 0.05, 2.86], ["As", -2.85, 2.88, -0.02], ["As", -0.02, 2.88, -2.86], ["As", 2.86, 2.87, 0.03], ["As", 0.03, 2.88, 2.86]]}}}, "notes": {"on all the methods": ["Charges from +1 to −1 were calculated, in a supercell of 54 atoms whose images lie 12.0 Å apart. There, at one mean-value k-point, away from Γ, VASP relaxed 28 defect structures with PBEsol, and then, with r²SCAN, the best at each charge that the defect held. A relaxation stops, often at its first step in the second functional, once it is predicted to gain under 4 meV more in the first or 8 meV in the second (16 after its first step), and that gain is counted. One that runs out of steps may have up to 50 meV left. The size correction (after Kumagai and Oba) uses a static permittivity of 10.3. Of the structures in PBEsol, 16 began from random distortions, at charges of +1 and −1, and five of these came to no usable end. Where PBEsol left other forms near the best there, the lowest few were relaxed in r²SCAN too. Last, one in PBEsol began from the best structure of a nearby charge. That stage found no clearly lower state that is counted.", "Only the nearest neighbours are listed, so longer bonds may be left out.", "Every value leaves out spin–orbit coupling, which in r²SCAN narrows the host's gap by 0.09 eV (5%).", "The host was relaxed with its symmetry kept. On a coarser k-mesh that both codes took, VASP's gap with the supercell's PAW files differs from our DFT code's in HSE06 by +0.011 eV (+0.5%), and in DD-RSH-CAM by +0.055 eV (+2.5%). The conduction-band bottom is set by our DFT code's gap, so depths below it from VASP's cells would change by as much against VASP's own.", "DD-RSH-CAM's share of exact exchange comes from the electronic permittivity in r²SCAN, and wasn't made self-consistent. Fitted to the screening in the random-phase approximation on r²SCAN's bands, its inverse range is 1.19 Å⁻¹.", "The search can still miss a lower structure. In 91 settled defects of a random sample, twelve further random starting structures at each charge that they held lowered the least energy at some Fermi level by over 0.1 eV in 11, in r²SCAN's first supercell. The median of those falls was 0.4 eV (17% of the gap), and the largest 1.9 eV. Counting unstable charges too, 27 of 424 states fell by over 0.1 eV. This record's values include no such further random structures.", "To scale any error here, 0.1 eV is 4.8% of this crystal's gap in HSE06. The tests and other runs of ours that the methods' notes cite mostly used earlier builds of the programs."], "on r²SCAN": ["Aligned by the mean electrostatic potential, HSE06's valence-band top lies 0.24 eV below r²SCAN's, and its conduction-band bottom 0.05 eV above r²SCAN's, whose gap is 1.81 eV with the supercell's settings. Unless it is said below, a deep level stays put while those edges move, so its depth changes by that edge's shift.", "With r²SCAN, VASP also relaxed the states that are stable or nearly so in a larger supercell, of 128 atoms whose images lie 16.1 Å apart, and corrected them likewise. That changed their energies by −0.02 eV at +1. The results include those changes, while the structures are the first cell's. Any other charge takes the change of the nearest one that was repeated. Counting from the valence-band top, the first cell alone gave (+1/0) shallow, about 0.042 eV from the conduction-band bottom by a hydrogen-like model.", "The level (+1/0) is shallow: no deeper state of its electron was found by a search that began in PBEsol, and a hydrogen-like model with a calculated band mass of 0.33 free-electron masses binds it by roughly 0.042 eV. No negative state was found to be stable in the gap (though the crossing (+1/−1) lies only 0.22 eV inside the conduction band).", "At a charge of +1, it has 4 Al at 2.68 Å, where As had 4 Al at 2.46 Å.", "At a charge of −1 it or the atoms near it can rearrange, but the best such structure that was found misses being stable by 0.48 eV where it comes nearest: it has 3 Al at 2.64 Å, where As had 4 Al at 2.46 Å (of which 1 Al is now 3.60 Å away), and one Al atom has moved 1.3 Å away from the defect's site.", "With the Fermi level less than 0.91 eV above the valence-band top its energy is below zero, so it would form until it had pushed the Fermi level back.", "The chemical potentials rest on energies at 0 K in r²SCAN, by our DFT code, of the elements, the host and any competing phases, each relaxed within its symmetry and searched for lower magnetic states in small cells. Those phases were picked from lists of known and predicted crystals by earlier calculations and learned potentials' estimates, so one may have been missed. Unmeasured cells that seem to be only the host with a little of the guest weren't counted.", "The formation energy depends only on the difference between the two chemical potentials, and other pairs may give the same.", "The potentials depend on a compound of which our lists have no measured structure. If it isn't really so stable, the defect would usually cost less."], "on HSE06": ["Our DFT code then relaxed the perfect cell and three of the defect's structures in HSE06, on the same lattice. The perfect cell's atoms hardly moved. The valence-band top is the perfect cell's highest level, moved by HSE06's step from its k-point to the true top, and the gap of 2.1 eV is HSE06's by our DFT code.", "At each structure's end our DFT code searched for a lower electronic state, with the net spin free. The atoms were held in that search, so it can miss a state that is lower only once they have moved. For the states that count it found none more than 0.03 eV lower.", "With r²SCAN, VASP also relaxed the states that are stable or nearly so in a larger supercell, of 128 atoms whose images lie 16.1 Å apart, and corrected them likewise. That changed their energies by −0.02 eV at +1. HSE06 wasn't run in that cell, and its energies at those charges are given the same changes. Any other charge takes the change of the nearest one that was repeated.", "As the Fermi level rises through the gap, the defect's charge goes from +1 to 0. (+1/0) is shallow: no deeper state of its electron was found, and a hydrogen-like model with a calculated band mass of 0.33 free-electron masses binds it by roughly 0.042 eV. No negative state was found to be stable in the gap (though the crossing (+1/−1) lies only 0.20 eV inside the conduction band).", "Counting from the valence-band top, the study from r²SCAN's energies, in the same gap, has (+1/0) shallow, about 0.042 eV from the conduction-band bottom by a hydrogen-like model.", "At a charge of +1, it has 4 Al at 2.67 Å, where As had 4 Al at 2.46 Å.", "At a charge of −1 it can rearrange, but the best such structure that was found misses being stable by 0.45 eV where it comes nearest: it has 3 Al at 2.64 Å, where As had 4 Al at 2.46 Å (of which 1 Al is now 3.52 Å away), and one Al atom has moved 1.3 Å away from the defect's site.", "In HSE06 some of the charge is in a band at a charge of 0, so that state is left out.", "The defect's own relaxation in HSE06 gained 0.00 eV at +1 and 0.02 eV at −1.", "These further numbers aren't settled. A state at a charge of 0 isn't counted, since some of the charge is in a band. If it is counted, then by HSE06's own states, at +1, 0 and −1, (+1/0) lies 0.18 eV inside the conduction band. The energy of so spread an electron depends on the cell. At its one k-point, the perfect crystal's lowest empty level lies 0.57 eV above the conduction-band bottom, and the electron gains up to 0.11 eV by exchange with itself.", "A shallow level's depth isn't the hybrid's own, since the model takes the mass and permittivity that the study in r²SCAN used."], "on DD-RSH-CAM": ["Our DFT code then relaxed the perfect cell and three of the defect's structures in DD-RSH-CAM, on the same lattice. The perfect cell's atoms hardly moved. The valence-band top is the perfect cell's highest level, moved by DD-RSH-CAM's step from its k-point to the true top, and the gap of 2.2 eV is DD-RSH-CAM's by our DFT code. DD-RSH-CAM's share of exact exchange falls from 100% at short range to 12% at long range, which is the inverse of the crystal's electronic permittivity, and is half way between at 0.4 Å.", "At each structure's end our DFT code searched for a lower electronic state, with the net spin free. The atoms were held in that search, so it can miss a state that is lower only once they have moved. For the states that count it found none more than 0.03 eV lower.", "With r²SCAN, VASP also relaxed the states that are stable or nearly so in a larger supercell, of 128 atoms whose images lie 16.1 Å apart, and corrected them likewise. That changed their energies by −0.02 eV at +1. DD-RSH-CAM wasn't run in that cell, and its energies at those charges are given the same changes. Any other charge takes the change of the nearest one that was repeated.", "As the Fermi level rises through the gap, the defect's charge goes from +1 to 0. (+1/0) is shallow: no deeper state of its electron was found, and a hydrogen-like model with a calculated band mass of 0.33 free-electron masses binds it by roughly 0.042 eV. No negative state was found to be stable in the gap (though the crossing (+1/−1) lies only 0.13 eV inside the conduction band).", "Counting from the valence-band top, the study from r²SCAN's energies, in HSE06's gap of 2.1 eV, has (+1/0) shallow, about 0.042 eV from the conduction-band bottom by a hydrogen-like model.", "At a charge of +1, it has 4 Al at 2.66 Å, where As had 4 Al at 2.46 Å.", "At a charge of −1 it can rearrange, but the best such structure that was found misses being stable by 0.30 eV where it comes nearest: it has 3 Al at 2.64 Å, where As had 4 Al at 2.46 Å (of which 1 Al is now 3.52 Å away), and one Al atom has moved 1.3 Å away from the defect's site.", "In DD-RSH-CAM some of the charge is in a band at a charge of 0, so that state is left out.", "The defect's own relaxation in DD-RSH-CAM gained 0.00 eV at +1 and 0.02 eV at −1.", "These further numbers aren't settled. A state at a charge of 0 isn't counted, since some of the charge is in a band. If it is counted, then by DD-RSH-CAM's own states, at +1, 0 and −1, (+1/0) lies 0.07 eV inside the conduction band. The energy of so spread an electron depends on the cell. At its one k-point, the perfect crystal's lowest empty level lies 0.56 eV above the conduction-band bottom, and the electron gains up to 0.21 eV by exchange with itself.", "A shallow level's depth isn't the hybrid's own, since the model takes the mass and permittivity that the study in r²SCAN used."]}, "run_times": ["HSE06 single point, with a search for lower states, in our DFT code (54 atoms): 133 s on 8 vCPUs (AMD EPYC).", "HSE06 relaxation, with a search for lower states, in our DFT code, 4 runs (54 atoms): 56 to 187 s each on 8 vCPUs (AMD EPYC, Intel Xeon).", "HSE06 band edges of the host in our DFT code (2 atoms): 4 s on 16 vCPUs (AMD EPYC).", "DD-RSH-CAM single point, with a search for lower states, in our DFT code (54 atoms): 137 s on 8 vCPUs (AMD EPYC).", "DD-RSH-CAM relaxation, with a search for lower states, in our DFT code, 4 runs (54 atoms): 70 to 561 s each on 8 vCPUs (AMD EPYC, Intel Xeon).", "DD-RSH-CAM band edges of the host in our DFT code (2 atoms): 8 s on 16 vCPUs (AMD EPYC).", "HSE06 single point of a reference in our DFT code, 2 runs (2 to 3 atoms): 22 to 28 s each on 8 vCPUs (AMD EPYC).", "r²SCAN single point, with a search for lower states, in our DFT code, 2 runs (54 atoms): 31 to 79 s each on 8 vCPUs (AMD EPYC, Intel Xeon).", "r²SCAN single point of a reference in our DFT code, 2 runs (2 to 3 atoms): 5 to 6 s each on 8 vCPUs (AMD EPYC)."]}